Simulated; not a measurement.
{"formula": "Nb6SnTe", "space_group": "Pm-3", "property": "Mössbauer parameters", "of": {"nucleus": "119Sn"}, "method": {"name": "r²SCAN", "program": "dft", "known_error": "In our tests its isomer shifts missed 27 measured ones by 0.12 mm/s on average, and its splittings were typically a quarter off, and too large for tin(II)."}, "notes": ["The parameters are for atoms at rest. Velocities are for the γ ray of 23.87 keV.", "The isomer shift is against CaSnO₃ or SnO₂, from the density at the nucleus by a straight line that is fitted to the measured shifts of 27 sites. How well it ranks similar crystals hasn't been tested.", "The values leave out spin–orbit coupling."], "values": {"sites": {"Sn": {"isomer_shift_mm_per_s": 1.37, "quadrupole_splitting_mm_per_s": 0}}}, "structure": {"cell": {"a": 5.284}, "sites": [["Nb", "6f", 0.2511, 0, 0.5], ["Sn", "1a", 0, 0, 0], ["Te", "1b", 0.5, 0.5, 0.5]], "relaxed_in": "r²SCAN", "starting_structure": "a guess, made by putting other elements into another crystal's structure, and relaxing or resizing it with learned potentials"}, "ground_state": {"method": "r²SCAN", "program": "dft", "energy_above_hull_meV_per_atom": 0, "magnetic_order": "none"}, "notes_on_the_results": {"notes": ["By Löwdin's projections, Sn's valence shell holds 1.17 s and 3.02 p electrons. These counts move charge from anions to cations, so they compare only between sites with like neighbours, and to about 0.03 electron. In a few test crystals an s electron was worth about +3.6 mm/s of shift, and a p electron −0.4."]}, "run_times": {"this_property": ["r²SCAN single point with electric field gradients (8 atoms, 2,662 k-points): 8 s on 16 vCPUs (AMD EPYC).", "r²SCAN single point with electric field gradients (8 atoms, 1,372 k-points): 17 s on 4 vCPUs (AMD EPYC).", "r²SCAN single point (8 atoms, 686 k-points): 13 s on 4 vCPUs (AMD EPYC).", "Together these used 4.1 vCPU-minutes."]}}